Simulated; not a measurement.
{"step": "CH3CH2CH2* → CH3CHCH2* + H*", "face": "Mo₃Si(110)", "about": "Part of a network of reactions for the thermal atomic layer deposition of Mo3Si on itself. The slab was cut from the crystal at rev-vdW-DF2's lattice (a = 4.891 Å), and is 6.7 Å thick, with its lowest 44% of atoms held and Si outermost. In rev-vdW-DF2 it had the lowest surface energy of 15 endings of 5 low-index faces that aren't polar, each in its smallest cell, at chemical potentials midway between those of the film's equilibria with its two neighbouring solids. In rev-vdW-DF2's tests of this slab with Cl, CO and an adatom, a finer k-mesh than the energies' moved an energy of adsorption by up to 0.008 eV (0.5%), a wider cell (where the site was the same) by 0.005 eV (0.3%), and more held layers by 0.05 eV (3.1%), where the percentages are of those energies' mean size.", "method": "Plane-wave PAW DFT in our DFT code. rev-vdW-DF2 made the structures and vibrations, from starts that learned potentials proposed, and r²SCAN+rVV10, optB88-vdW and RPBE are single points on those structures. optB88-vdW is close kin to rev-vdW-DF2, so their agreement shows little, and RPBE has no dispersion, so it binds large fragments too weakly. A star marks what is adsorbed. Each fragment is alone in its cell on a clean face, where a film that grows is crowded and rough. Energies are electronic, with no zero-point energy unless they say so. The slab is Mo48Si24, with its lowest 32 atoms held, in a cell of 1.35 nm² by 25 Å, with a dipole correction. Its k-mesh is 2×2 shifted for structures and 3×3 shifted for energies, which are extrapolated from a Gaussian smearing of 0.2 eV. Each energy had a search for lower electronic states. rev-vdW-DF2's also tested for a magnet, and the other methods have spin only where it found one. Wavenumbers are with the slab held still, so by the reduced mass the stretch of a bond to one of its atoms is too low, by up to about half where that atom is much the lighter. Reactants and products are each at their lowest found, and apart, from runs that aren't among those timed here. Atoms count as bonded within 1.22 times the sum of their covalent radii plus 0.1 Å, and hollows of different stacking aren't told apart.", "search": "The learned potential PET-MAD began 18 scans and 40 guesses with the bonds half made, and refined the lowest, which it also tried at 24 other places. Another learned potential climbed from 32 copies of the lowest tops. DFT tried 4 of the lowest paths, and a lower one may exist. Moves between sites and conformers are taken to be faster than the step. One calculator jumped between all these structures, which is the likely cause of any warning on its trajectory's energy.", "known_errors": ["Against 15 barriers of small molecules on Ru, Rh, Ir and NiAl, derived from measurements (three are those of functionals that match molecular beams, one of them RPBE), the mean absolute error was 0.41 eV (46% of the mean size) in rev-vdW-DF2, 0.50 (55%) in r²SCAN+rVV10, 0.35 (39%) in optB88-vdW and 0.16 (18%) in RPBE. On average rev-vdW-DF2 put the 7 from the gas 0.56 eV (77%) too low, the 5 splittings on the surface 0.29 eV (31%) too low and the 3 recombinations 0.28 eV (22%) too high. In rev-vdW-DF2, 29 differences between them of over 0.2 eV (0.87 on average) were 58% off, and 86% had the right sign. So rev-vdW-DF2 missed our pass mark (0.2 eV and 25%, with differences under 50% off and 85% right in sign). RPBE met it. Trends between faces are barely tested. No measured case had a halogen, a precursor or a large ligand, or was on Mo or a silicide.", "A random 162 steps were searched again on PET-MAD alone, about three times as hard and from another seed. In rev-vdW-DF2 its top was over 0.1 eV lower (about 14% of a typical barrier) in 24, and that much higher in 11. Only 10 of the lower ones were converged saddles that lead to the products, and those were at most 0.5 eV lower.", "As a test of the program alone, VASP made r²SCAN+rVV10 single points on the same structures for 1099 steps of smaller fragments without spin. Its barriers differed from our DFT code's by a mean 0.004 eV (0.6% of their mean size), and by at most 0.03."], "outcome": "The top is a saddle that was converged on DFT's forces, with a negative curvature along its mode. DFT relaxations from its two sides gave the structures before and after it. Those could stop at 0.05 eV/Å, so either may be a shelf and no true minimum.", "top_above_the_reactants_eV": {"rev-vdW-DF2": 1.08, "r²SCAN+rVV10": 1.19, "optB88-vdW": 1.18, "RPBE": 1.25, "range": "0.17 eV, 14% of their mean size (0.11 eV without RPBE)"}, "reaction_energy_eV": {"rev-vdW-DF2": 0.72, "r²SCAN+rVV10": 0.78, "optB88-vdW": 0.83, "RPBE": 0.96, "range": "0.24 eV, 29% of their mean size (0.11 eV without RPBE)", "signs": "agree"}, "rates": {"about": "By transition-state theory, at kT/h over the highest in free energy of the top and the two sides, with no tunnelling, diffusion or count of equivalent paths. Where two fragments meet, a constant is per site, and is to be multiplied by both coverages. The adsorbate's atoms vibrate harmonically on a rigid slab, with imaginary modes and those under 50 cm⁻¹ raised to that, which understates the entropy of what is loosely bound.", "°C": [200, 300, 400], "forward": {"rev-vdW-DF2_zero_point_change_to_the_top_eV": -0.17, "rev-vdW-DF2_prefactor_over_the_top_at_300_°C_per_s": "2.8e+12", "log10_rate_constant_per_s": {"rev-vdW-DF2": [2.6, 4.4, 5.7], "r²SCAN+rVV10": [1.5, 3.4, 4.8], "optB88-vdW": [1.6, 3.6, 5.0], "RPBE": [0.9, 2.9, 4.4], "range": [1.7, 1.5, 1.3], "range_without_RPBE": [1.1, 1.0, 0.9]}}, "backward": {"rev-vdW-DF2_zero_point_change_to_the_top_eV": -0.06, "rev-vdW-DF2_prefactor_over_the_top_at_300_°C_per_s": "1.0e+13", "log10_rate_constant_per_s": {"rev-vdW-DF2": [9.7, 10.4, 10.8], "r²SCAN+rVV10": [9.1, 9.9, 10.4], "optB88-vdW": [9.9, 10.5, 10.9], "RPBE": [10.5, 11.0, 11.4], "range": [1.4, 1.1, 1.0], "range_without_RPBE": [0.8, 0.6, 0.5]}}}, "in_rev-vdW-DF2": {"apart": {"CH3CH2CH2*": "C to 1 Si", "CH3CHCH2*": "C to 1 Mo and 1 Si; C to 1 Mo", "H*": "H to 3 Mo"}, "along_the_path": {"before": {"eV_against_the_top_on_the_structures_mesh": -1.02, "parting_C4–H6_Å": 1.13, "bonded": "C to 1 Si"}, "top": {"eV_against_the_top_on_the_structures_mesh": 0.0, "parting_C4–H6_Å": 1.71, "bonded": "C to 1 Si; C to 1 Mo; H to 1 Mo"}, "after": {"eV_against_the_top_on_the_structures_mesh": -0.21, "parting_C4–H6_Å": 2.35, "bonded": "C to 1 Si; C to 1 Mo; H to 2 Mo and 1 Si"}}, "at_the_top": {"bonds_to_the_slab_Å": {"C1–Si(s)": [1.93], "C4–Mo(s)": [2.41], "H6–Mo(s)": [1.81]}, "own_bonds_Å": {"C1–C4": 1.51, "C4–C7": 1.51}, "bader_charge_e": -0.91, "bader_charges_e": {"C1": -0.6, "C4": -0.18, "C7": 0.03}, "work_function_eV": {"clean": 4.7, "with_it": 4.44}, "d_band_centre_of_the_bonded_atoms_when_clean_eV": -0.28, "largest_move_of_a_slab_atom_Å": 0.21, "wavenumbers_cm-1": "884i 74 111 144 214 228 325 369 535 613 720 811 876 967 999 1065 1089 1162 1275 1352 1376 1427 1428 1566 2905 2928 2937 2956 2989 3000", "structure_Å": "C1 0.00 0.00 1.94; H2 0.17 -0.88 2.58; H3 0.64 0.83 2.29; C4 -1.46 0.39 1.86; H5 -1.56 1.48 1.75; H6 -1.82 -0.89 0.78; C7 -2.38 -0.14 2.94; H8 -2.02 0.17 3.93; H9 -3.41 0.22 2.81; H10 -2.41 -1.25 2.93; Si(s) 0.46 -0.41 0.11; Mo(s) -2.04 0.39 -0.48"}}, "run_times": ["a search for a fragment's poses with the learned potential PET-MAD (82 atoms): 329 s on 16 vCPUs (AMD EPYC).", "a search for a step's saddles with the learned potential PET-MAD (82 atoms): 909 s on 16 vCPUs (AMD EPYC).", "rev-vdW-DF2 search for a saddle and its ends in our DFT code, with the learned potential PET-MAD choosing the steps, 2 runs (82 atoms): 366 to 1,028 s each on 16 vCPUs (AMD EPYC, Intel Xeon).", "rev-vdW-DF2 relaxation of a slab in our DFT code (72 atoms): 31 s on 16 vCPUs (AMD EPYC).", "rev-vdW-DF2 single point on a slab in our DFT code, with a search for lower electronic states, 3 runs (72 to 82 atoms): 15 to 269 s each on 16 vCPUs (AMD EPYC).", "r²SCAN+rVV10 single point on a slab in our DFT code, with a search for lower electronic states, 2 runs (72 to 82 atoms): 108 to 169 s each on 16 vCPUs (AMD EPYC).", "optB88-vdW single point on a slab in our DFT code, with a search for lower electronic states, 2 runs (72 to 82 atoms): 43 to 59 s each on 16 vCPUs (AMD EPYC).", "RPBE single point on a slab in our DFT code, with a search for lower electronic states, 2 runs (72 to 82 atoms): 35 to 40 s each on 16 vCPUs (AMD EPYC).", "searches for saddles and their ends with a learned potential, and not DFT (82 atoms): 18 s on one shared H100.", "rev-vdW-DF2 force constants of an adsorbate by finite differences in our DFT code, 2 runs (82 atoms): 557 to 953 s each on 16 vCPUs (AMD EPYC, Intel Xeon)."]}